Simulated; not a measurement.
{"formula": "Na3Cr2PaSe6", "space_group": "C2/m", "property": "band gap", "method": {"name": "HSE06, without phonons or spin–orbit coupling", "program": "dft", "known_error": "We have no test on such magnets, and in our tests on four magnetic dioxides of actinides HSE06 missed the measured gap by 0.3 eV on average."}, "notes": ["The least direct gap is taken within one spin.", "HSE06's band edges were sought on its k-mesh, at points where the ground state's bands lie at or near their edges, and where its own levels pointed to a narrower gap. So a place that symmetry doesn't fix is usually taken from those bands, and is only rough.", "HSE06 can open a false gap in a magnetic chalcogenide, pnictide or intermetallic compound of V, Cr, Fe, Co or Ni that is really a metal, or make a real gap far too wide: in one of our tests three times the measured one.", "HSE06 with spin–orbit coupling isn't set up here for magnets.", "Spin–orbit coupling, which is left out, splits a partly filled f shell, and may change this gap markedly.", "Coordinates of k are in the reciprocal axes of the conventional cell.", "The remaining notes are on the crystal's structure and ground state.", "Few compounds of Pa have been made, so a missing competing phase is likelier than usual.", "A partly filled 5f shell has several states in r²SCAN, and a calculation can end in one that is up to 0.1 eV per atom above the lowest, with another gap and another ranking of the magnetic orders.", "r²SCAN puts the filled 5f levels of protactinium too high and the empty ones too low, which can close a gap, and then makes its magnetic order unreliable.", "Without a U, r²SCAN can turn an insulating sulfide or selenide with moments into a metal, as r²SCAN did GaV₄S₈ in our tests, though most such metals had no gap in HSE06 either.", "r²SCAN can give a metal moments that are too large, or that the real one lacks, and can choose the wrong order.", "r²SCAN puts the magnetic metals Cr, Fe and Co too low in energy beside many of their compounds, so this crystal's energy above the hull may be too high."], "caution": "The crystal's structure or ground state is in some doubt; see the notes after the results.", "structure": {"cell": {"a": 6.778, "b": 11.739, "c": 7.291, "beta": 108.09}, "sites": [["Na", "2a", 0, 0, 0], ["Na", "4g", 0, 0.3362, 0], ["Cr", "4h", 0, 0.167, 0.5], ["Pa", "2d", 0, 0.5, 0.5], ["Se", "4i", 0.2241, 0, 0.718], ["Se", "8j", 0.2471, 0.3258, 0.7184]], "relaxed_in": "r²SCAN", "starting_structure": "a calculated one from the Alexandria database"}, "values": {"band_gap_eV": 0.61, "gap_type": "indirect", "valence_top_at": "zone-boundary point k = (0, 1, 0)", "conduction_bottom_at": "near k = (0, 0.5, 0)", "least_direct_gap_eV": 0.67, "least_direct_gap_at": "near k = (0.54, 0, 0.28)", "band_gap_with_spin_orbit_eV": null}, "ground_state": {"method": "r²SCAN", "program": "dft", "energy_above_hull_meV_per_atom": 28, "band_gap_eV": 0.0, "band_gap_with_spin_orbit_eV": 0.0, "magnetic_order": "ferromagnetic", "kind_of_order_is_decided_in_this_method": false}, "notes_on_the_results": {"notes": ["At their nearest, the two edges' k-points lie 0.27 Å⁻¹ apart.", "Both edges belong to the majority spin.", "The structure was relaxed as a metal's, since r²SCAN leaves it no gap.", "The remaining notes are on the crystal's structure and ground state.", "The ground state's moments on protactinium are the spins alone, without the orbital moments that spin–orbit coupling brings. The real moments on protactinium, and their order, may be quite different, or they may vanish.", "The magnetic order is undecided, since the lowest states are too close to rank with confidence."]}, "run_times": {"this_property": ["HSE06 single point with band energies, 3 runs (12 atoms, 4×4×4 k-mesh, spin-polarised): from 28 min (bands at 9 k-points) to 44 min (bands at 10 k-points) on 16 vCPUs (Intel Xeon), summing to 1.7 h.", "HSE06 single point with band energies (12 atoms, 4×4×4 k-mesh, bands at 12 k-points, spin-polarised): 6.0 min on 32 vCPUs (Intel Xeon).", "PBEsol+U single point, 3 runs (12 atoms, 12 k-points, spin-polarised): 15 s to 3.5 min each on 4 vCPUs (Intel Xeon), summing to 4.3 min.", "PBEsol+U search for the lowest filling of the orbitals (12 atoms, 12 k-points, spin-polarised, light settings): 6.0 min on 4 vCPUs (Intel Xeon).", "Together these used 31 vCPU-hours."]}}